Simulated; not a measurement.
{"formula": "Ca3TaN3", "space_group": "Cmcm", "property": "band gap", "method": {"name": "HSE06, without phonons or spin–orbit coupling, but for the values that name the coupling", "program": "dft", "known_error": "In our tests on 150 semiconductors to which it gave 1 to 4 eV, HSE06 missed the measured gap by 0.3 eV on average, and was up to about 1 eV too narrow in ionic ones."}, "notes": ["HSE06's band edges were sought on its k-mesh, at points where the ground state's bands lie at or near their edges, and where its own levels pointed to a narrower gap. So a place that symmetry doesn't fix is usually taken from those bands, and is only rough.", "The change that spin–orbit coupling makes to the gap is from HSE06 made self-consistent with it.", "Coordinates of k are in the reciprocal axes of the conventional cell."], "values": {"band_gap_eV": 1.19, "gap_type": "direct", "valence_top_at": "near k = (0.07, 0, 0.48)", "conduction_bottom_at": "near k = (0.07, 0, 0.48)", "least_direct_gap_eV": 1.19, "band_gap_with_spin_orbit_eV": 1.19, "least_direct_gap_with_spin_orbit_eV": 1.19}, "structure": {"cell": {"a": 8.738, "b": 10.627, "c": 5.146}, "sites": [["Ca", "4c", 0, 0.107, 0.25], ["Ca", "8g", 0.2194, 0.3889, 0.25], ["Ta", "4c", 0, 0.6918, 0.25], ["N", "4c", 0, 0.874, 0.25], ["N", "8g", 0.2032, 0.6174, 0.25]], "relaxed_in": "r²SCAN", "starting_structure": "a calculated one, made by putting other elements into a structure from the Materials Project or the Crystallography Open Database and relaxing it with the learned potential PET-OMat"}, "ground_state": {"method": "r²SCAN", "program": "dft", "energy_above_hull_meV_per_atom": 17, "band_gap_eV": 0.97, "band_gap_with_spin_orbit_eV": 0.97, "magnetic_order": "none"}, "run_times": {"this_property": ["HSE06 single point with band energies, 2 runs (14 atoms): 9 s (16 k-points, bands at 1 k-point) and 24 s (64 k-points, bands at 2 k-points) on 16 vCPUs (AMD EPYC).", "HSE06+SOC single point with band energies (14 atoms, 16 k-points, bands at 1 k-point): 47 s on 16 vCPUs (AMD EPYC).", "Together these used 21 vCPU-minutes."]}}